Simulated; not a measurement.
{"formula": "Mn14FeGa", "space_group": "Cmmm", "property": "relaxed structure and formation energy", "method": {"name": "r²SCAN", "program": "dft", "known_error": "On magnetic metals in our tests, it missed measured formation enthalpies by 0.08 eV per atom and volumes by 2% on average. Its competing phases and elements may have used any of our builds. Put on one zero, their energies agreed within 0.13 meV per atom in nine of ten, but about one magnetic run in fifty ended in another state."}, "notes": ["The hull is built from a list of measured and predicted phases of these elements, in the same method. Most of those were relaxed by a learned potential and then loosely by DFT, which in a few left the potential's cell as it was.", "In our tests the cohesive energies of 22 transition metals missed by 0.4 eV per atom on average, and a compound carries its elements' errors in proportion.", "The states at the Fermi level are averaged over about 0.1 eV.", "A label such as Mn1 counts that element's sites, in the structure's order.", "The formation energy is relative to antiferromagnetic δ-Mn (lower in r²SCAN than its usual form), ferromagnetic bcc Fe and α-Ga.", "Our list of phases has no other structure of this formula, so none was compared.", "r²SCAN puts the magnetic metals Cr, Fe and Co too low in energy beside many of their compounds, so one that has been made can seem unstable, most of all where that element is among its competing phases. In our tests, the formation energies of CoSb, Co₂P, Zr₂Co, HfCo₂, FeGe, FeSi and Cr₃Si lay about 0.1 to 0.2 eV per atom above measured ones, but those of Pt's alloys with Cr or Fe (CrPt₃, FePt, FePt₃ and Fe₃Pt) lay about as far below.", "r²SCAN can give a metal moments that are too large, or that the real one lacks, and can choose the wrong order.", "r²SCAN's large moments on Mn made several metals' volumes over 5% too large in our tests."], "values": {"formation_energy_eV_per_atom": -0.012, "energy_above_hull_meV_per_atom": 31, "cohesive_energy_eV_per_atom": 3.31, "band_gap_eV": 0.0, "states_at_fermi_level_per_eV_per_atom": 0.65, "unenhanced_sommerfeld_coefficient_mJ_per_K2_per_mol_of_atoms": 1.53, "density_g_per_cm3": 6.51, "volume_Å3_per_atom": 14.26, "magnetic_order": "ferrimagnetic", "kind_of_order_is_decided_in_this_method": true, "net_moment_μB_per_formula_unit": 7.85, "dimensions_of_bonding": 3, "is_polar": false, "nearest_neighbours_Å": {"Mn–Fe": 2.58, "Mn–Mn": 2.6, "Mn–Ga": 2.61}, "neighbours": {"Mn1, Mn2 and Mn3": "14 Mn (8 at 2.65 to 2.70 and 6 at 3.06 to 3.11 Å)", "Mn4": "10 Mn (4 at 2.60, 4 at 3.02 and 2 at 3.06 Å), 2 Ga at 2.65 Å and 2 Fe at 2.65 Å", "Mn5": "12 Mn (8 at 2.60 to 2.68 and 4 at 3.06 to 3.11 Å), 1 Fe at 3.00 Å and 1 Ga at 3.04 Å", "Mn6": "1 Fe at 2.58 Å, 1 Ga at 2.61 Å and 12 Mn at 2.61 to 3.11 Å", "Fe": "12 Mn (4 at 2.58, 4 at 2.65 and 4 at 3.00 Å) and 2 Ga at 3.06 Å", "Ga": "12 Mn (4 at 2.61, 4 at 2.65 and 4 at 3.04 Å) and 2 Fe at 3.06 Å"}, "lowest_mixture_of_other_formulas": [{"formula": "Mn", "share_of_atoms": 0.688}, {"formula": "Mn3Ga", "space_group": "I4/mmm", "share_of_atoms": 0.25, "formation_energy_eV_per_atom": -0.172, "structure_is_from": "the Materials Project"}, {"formula": "Fe", "share_of_atoms": 0.062}], "energy_above_that_mixture_meV_per_atom": 31}, "structure": {"cell": {"a": 6.116, "b": 8.653, "c": 8.624}, "sites": [["Mn", "2a", 0, 0, 0], ["Mn", "2b", 0.5, 0, 0], ["Mn", "4e", 0.25, 0.25, 0], ["Mn", "4f", 0.25, 0.25, 0.5], ["Mn", "8n", 0, 0.2529, 0.2556], ["Mn", "8o", 0.2541, 0, 0.2564], ["Fe", "2c", 0.5, 0, 0.5], ["Ga", "2d", 0, 0, 0.5]], "relaxed_in": "r²SCAN", "before_relaxation": {"source": "a calculated one from the Alexandria database", "space_group": "Amm2", "cell": {"a": 8.245, "b": 5.158, "c": 8.679}, "sites": [["Mn", "2a", 0, 0, 0], ["Mn", "2a", 0, 0, 0.4992], ["Mn", "4c", 0.2441, 0, 0.1898], ["Mn", "4c", 0.2567, 0, 0.6838], ["Mn", "4d", 0, 0.2444, 0.7479], ["Mn", "4e", 0.5, 0.2454, 0.1092], ["Mn", "8f", 0.243, 0.2433, 0.9353], ["Fe", "2b", 0.5, 0, 0.8671], ["Ga", "2b", 0.5, 0, 0.3617]]}}, "notes_on_the_results": {"notes": ["DFT reaches this structure both by itself and after a learned potential has taken the relaxation's first steps. No distortion of lower symmetry was looked for, except any that an order of spins or orbitals brings, so the crystal may be unstable against one.", "The crystal's relaxation began in space group Amm2 with 16 atoms in the primitive cell, and ended within 0.03 Å of the higher symmetry of space group Cmmm."]}, "run_times": {"relaxation_and_ground_state": ["The learned potential PET-OMat, first guess at the structure, which DFT may not use (16 atoms): 15 s on 4 vCPUs (AMD EPYC).", "r²SCAN single point (16 atoms, 48 k-points, spin-polarised): 47 s on one H100 GPU.", "r²SCAN single point, 11 runs (16 atoms, spin-polarised): from 38 s (240 k-points, light settings) to 15 min (256 k-points, light settings) on 16 vCPUs, summing to 61 min.", "r²SCAN single point (16 atoms, 240 k-points, spin-polarised, light settings): 2.6 min on 4 vCPUs (AMD EPYC).", "r²SCAN relaxation, 11 runs (spin-polarised): from 31 s (16 atoms, 180 k-points, 4 steps) to 4.5 min (32 atoms, 90 k-points, 11 steps) on 16 vCPUs, summing to 22 min.", "r²SCAN relaxation, 3 runs (16 atoms, spin-polarised): from 30 s (60 k-points, 3 steps) to 5.2 min (96 k-points, 17 steps) on 4 vCPUs, summing to 6.8 min.", "r²SCAN relaxation, 4 runs (spin-polarised): from 4 s (32 atoms, 96 k-points, 2 steps) to 14 s (32 atoms, 90 k-points, 18 steps) on one H100 GPU, summing to 31 s.", "r²SCAN single point, with its SCF unconverged (16 atoms, 48 k-points, spin-polarised): 2.5 min on 4 vCPUs (AMD EPYC).", "r²SCAN single point, 72 runs (spin-polarised, light settings): from 11 s (16 atoms, 180 k-points) to 2.3 min (32 atoms, 120 k-points) on 16 vCPUs, summing to 37 min.", "r²SCAN single point, 72 runs (spin-polarised, light settings): from 30 s (16 atoms, 180 k-points) to 6.5 min (16 atoms, 240 k-points) on 4 vCPUs, summing to 2.0 h.", "r²SCAN single point, 14 runs (spin-polarised): from 4 s (32 atoms, 120 k-points, light settings) to 6 s (16 atoms, 960 k-points) on one H100 GPU, summing to 62 s.", "r²SCAN single point with band energies (16 atoms, 960 k-points, bands at 184 k-points, spin-polarised): 1.7 min on 16 vCPUs (AMD EPYC).", "Together these used 41 vCPU-hours and 2.3 min of an H100."]}}